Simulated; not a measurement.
{"series": "Core levels after adsorption of BF3 on metals with adsorbed O", "what_changes": "the metal, with its usual cover of O", "about": "These values are gathered from the members' own records, and the series may have further members that aren't given here. A pair of members is compared in the methods that have both. The methods disagree on it if two put it in opposite orders, each by more than any stated margin, and it's otherwise too close to tell if one is within that margin. Signs are counted likewise. A percentage is null where the mean size is within the margin. Agreement between methods doesn't show that they're right.", "quantities": [{"quantity": "B 1s binding energy from the Fermi level, in eV", "methods_and_checks": ["Plane-wave PAW DFT in VASP 6.6.1, as the difference of total energies with and without a core hole, corrected on a surface for the hole's periodic images. Each functional takes the same structure, which r²SCAN+rVV10 in our DFT code relaxed, mostly from a learned potential's proposal. Each element's binding energies are tied to one measured line, so the functionals' agreement on their size shows little, and it's their changes between members that test them. The runs have a frozen core, and on our test molecules r²SCAN's 2p shifts of Al, Si, P and S were on average 6 to 7% larger than all-electron PySCF's, by up to 0.6 eV, and some metals' were off by as large a share or more. A small shift whose initial- and final-state parts nearly cancel can be off by a larger one. A member with unlike atoms of an element gives the sort that its note names. Unless the quantity names an element, that atom can be of another element from one member to the next, as the one that binds comes first. Outside metals each face has its own zero, its vacuum level, so a change of binding energy between faces includes that of their potentials, and spectra wouldn't show it as it stands. Members can differ in their site and coverage, and their own records have the known errors."], "members": [{"member": "Mo(110), with half a layer of O in threefold hollows (2×1)", "note": "1s of B in BF3, bonded to 3 F, and to O of the surface; its sort is unchecked against measurements", "r²SCAN": 193.68, "RPBE": 193.77, "PBEsol": 193.58}, {"member": "Ru(0001), with a quarter layer of O in hcp hollows (2×2)", "note": "1s of B in BF3, bonded to 3 F, and to O of the surface; its sort is unchecked against measurements", "r²SCAN": 193.22, "RPBE": 193.34, "PBEsol": 193.13}, {"member": "Ir(111), with a quarter layer of O in fcc hollows (2×2)", "note": "1s of B in BF3, bonded to 3 F, and to O of the surface; its own record has a doubt; its sort is unchecked against measurements", "r²SCAN": 192.4, "RPBE": 192.59, "PBEsol": 192.4}], "agreement": {"margin": 0.1, "all methods": {"on_each_member's_sign": {"agree": 3, "disagree": 0}, "on_each_pair's_order": {"agree": 3, "disagree": 0}}, "RPBE against r²SCAN": {"on_each_member's_sign": {"agree": 3, "disagree": 0}, "on_each_pair's_order": {"agree": 3, "disagree": 0}, "mean_difference": 0.133, "mean_absolute_difference_as_percent_of_the_mean_size": 0.1, "mean_absolute_difference_in_changes_between_members_as_percent_of_their_mean_size": 7.8}, "PBEsol against r²SCAN": {"on_each_member's_sign": {"agree": 3, "disagree": 0}, "on_each_pair's_order": {"agree": 3, "disagree": 0}, "mean_difference": -0.0633, "mean_absolute_difference_as_percent_of_the_mean_size": 0.0, "mean_absolute_difference_in_changes_between_members_as_percent_of_their_mean_size": 7.8}}}, {"quantity": "shift from free BF3's B bonded to 3 F, in eV", "methods_and_checks": ["Plane-wave PAW DFT in VASP 6.6.1, as the difference of total energies with and without a core hole, corrected on a surface for the hole's periodic images. Each functional takes the same structure, which r²SCAN+rVV10 in our DFT code relaxed, mostly from a learned potential's proposal. Each element's binding energies are tied to one measured line, so the functionals' agreement on their size shows little, and it's their changes between members that test them. The runs have a frozen core, and on our test molecules r²SCAN's 2p shifts of Al, Si, P and S were on average 6 to 7% larger than all-electron PySCF's, by up to 0.6 eV, and some metals' were off by as large a share or more. A small shift whose initial- and final-state parts nearly cancel can be off by a larger one. A member with unlike atoms of an element gives the sort that its note names. Unless the quantity names an element, that atom can be of another element from one member to the next, as the one that binds comes first. Outside metals each face has its own zero, its vacuum level, so a change of binding energy between faces includes that of their potentials, and spectra wouldn't show it as it stands. Members can differ in their site and coverage, and their own records have the known errors."], "members": [{"member": "Mo(110), with half a layer of O in threefold hollows (2×1)", "note": "1s of B in BF3, bonded to 3 F, and to O of the surface; counted from free BF3's B bonded to 3 F; its sort is unchecked against measurements", "r²SCAN": -4.14, "RPBE": -4.1, "PBEsol": -4.01}, {"member": "Ru(0001), with a quarter layer of O in hcp hollows (2×2)", "note": "1s of B in BF3, bonded to 3 F, and to O of the surface; counted from free BF3's B bonded to 3 F; its sort is unchecked against measurements", "r²SCAN": -4.48, "RPBE": -4.41, "PBEsol": -4.31}, {"member": "Ir(111), with a quarter layer of O in fcc hollows (2×2)", "note": "1s of B in BF3, bonded to 3 F, and to O of the surface; counted from free BF3's B bonded to 3 F; its own record has a doubt; its sort is unchecked against measurements", "r²SCAN": -4.8, "RPBE": -4.71, "PBEsol": -4.61}], "agreement": {"margin": 0.1, "all methods": {"on_each_member's_sign": {"agree": 3, "disagree": 0}, "on_each_pair's_order": {"agree": 3, "disagree": 0}}, "RPBE against r²SCAN": {"on_each_member's_sign": {"agree": 3, "disagree": 0}, "on_each_pair's_order": {"agree": 3, "disagree": 0}, "mean_difference": 0.0667, "mean_absolute_difference_as_percent_of_the_mean_size": 1.5, "mean_absolute_difference_in_changes_between_members_as_percent_of_their_mean_size": 7.6}, "PBEsol against r²SCAN": {"on_each_member's_sign": {"agree": 3, "disagree": 0}, "on_each_pair's_order": {"agree": 3, "disagree": 0}, "mean_difference": 0.163, "mean_absolute_difference_as_percent_of_the_mean_size": 3.7, "mean_absolute_difference_in_changes_between_members_as_percent_of_their_mean_size": 9.1}}}, {"quantity": "F 1s binding energy from the Fermi level, in eV", "methods_and_checks": ["Plane-wave PAW DFT in VASP 6.6.1, as the difference of total energies with and without a core hole, corrected on a surface for the hole's periodic images. Each functional takes the same structure, which r²SCAN+rVV10 in our DFT code relaxed, mostly from a learned potential's proposal. Each element's binding energies are tied to one measured line, so the functionals' agreement on their size shows little, and it's their changes between members that test them. The runs have a frozen core, and on our test molecules r²SCAN's 2p shifts of Al, Si, P and S were on average 6 to 7% larger than all-electron PySCF's, by up to 0.6 eV, and some metals' were off by as large a share or more. A small shift whose initial- and final-state parts nearly cancel can be off by a larger one. A member with unlike atoms of an element gives the sort that its note names. Unless the quantity names an element, that atom can be of another element from one member to the next, as the one that binds comes first. Outside metals each face has its own zero, its vacuum level, so a change of binding energy between faces includes that of their potentials, and spectra wouldn't show it as it stands. Members can differ in their site and coverage, and their own records have the known errors."], "members": [{"member": "Mo(110), with half a layer of O in threefold hollows (2×1)", "note": "1s of F in BF3, bonded to B, and to Mo of the surface; its sort is unchecked against measurements", "r²SCAN": 685.47, "RPBE": 685.39, "PBEsol": 685.45}, {"member": "Ru(0001), with a quarter layer of O in hcp hollows (2×2)", "note": "1s of F in BF3, bonded to B, and to Ru of the surface; its sort is unchecked against measurements", "r²SCAN": 684.9, "RPBE": 684.83, "PBEsol": 684.88}, {"member": "Ir(111), with a quarter layer of O in fcc hollows (2×2)", "note": "1s of F in BF3, bonded to B, and to Ir of the surface; its own record has a doubt; its sort is unchecked against measurements", "r²SCAN": 684.33, "RPBE": 684.34, "PBEsol": 684.42}], "agreement": {"margin": 0.1, "all methods": {"on_each_member's_sign": {"agree": 3, "disagree": 0}, "on_each_pair's_order": {"agree": 3, "disagree": 0}}, "RPBE against r²SCAN": {"on_each_member's_sign": {"agree": 3, "disagree": 0}, "on_each_pair's_order": {"agree": 3, "disagree": 0}, "mean_difference": -0.0467, "mean_absolute_difference_as_percent_of_the_mean_size": 0.0, "mean_absolute_difference_in_changes_between_members_as_percent_of_their_mean_size": 7.9}, "PBEsol against r²SCAN": {"on_each_member's_sign": {"agree": 3, "disagree": 0}, "on_each_pair's_order": {"agree": 3, "disagree": 0}, "mean_difference": 0.0167, "mean_absolute_difference_as_percent_of_the_mean_size": 0.0, "mean_absolute_difference_in_changes_between_members_as_percent_of_their_mean_size": 9.6}}}, {"quantity": "shift from free BF3's F bonded to B, in eV", "methods_and_checks": ["Plane-wave PAW DFT in VASP 6.6.1, as the difference of total energies with and without a core hole, corrected on a surface for the hole's periodic images. Each functional takes the same structure, which r²SCAN+rVV10 in our DFT code relaxed, mostly from a learned potential's proposal. Each element's binding energies are tied to one measured line, so the functionals' agreement on their size shows little, and it's their changes between members that test them. The runs have a frozen core, and on our test molecules r²SCAN's 2p shifts of Al, Si, P and S were on average 6 to 7% larger than all-electron PySCF's, by up to 0.6 eV, and some metals' were off by as large a share or more. A small shift whose initial- and final-state parts nearly cancel can be off by a larger one. A member with unlike atoms of an element gives the sort that its note names. Unless the quantity names an element, that atom can be of another element from one member to the next, as the one that binds comes first. Outside metals each face has its own zero, its vacuum level, so a change of binding energy between faces includes that of their potentials, and spectra wouldn't show it as it stands. Members can differ in their site and coverage, and their own records have the known errors."], "members": [{"member": "Mo(110), with half a layer of O in threefold hollows (2×1)", "note": "1s of F in BF3, bonded to B, and to Mo of the surface; counted from free BF3's F bonded to B; its sort is unchecked against measurements", "r²SCAN": -4.24, "RPBE": -4.33, "PBEsol": -4.18}, {"member": "Ru(0001), with a quarter layer of O in hcp hollows (2×2)", "note": "1s of F in BF3, bonded to B, and to Ru of the surface; counted from free BF3's F bonded to B; its sort is unchecked against measurements", "r²SCAN": -4.7, "RPBE": -4.77, "PBEsol": -4.6}, {"member": "Ir(111), with a quarter layer of O in fcc hollows (2×2)", "note": "1s of F in BF3, bonded to B, and to Ir of the surface; counted from free BF3's F bonded to B; its own record has a doubt; its sort is unchecked against measurements", "r²SCAN": -4.76, "RPBE": -4.81, "PBEsol": -4.63}], "agreement": {"margin": 0.1, "all methods": {"on_each_member's_sign": {"agree": 3, "disagree": 0}, "on_each_pair's_order": {"agree": 2, "disagree": 0, "too_close_to_tell": 1}}, "RPBE against r²SCAN": {"on_each_member's_sign": {"agree": 3, "disagree": 0}, "on_each_pair's_order": {"agree": 2, "disagree": 0, "too_close_to_tell": 1}, "mean_difference": -0.07, "mean_absolute_difference_as_percent_of_the_mean_size": 1.5, "mean_absolute_difference_in_changes_between_members_as_percent_of_their_mean_size": 7.7}, "PBEsol against r²SCAN": {"on_each_member's_sign": {"agree": 3, "disagree": 0}, "on_each_pair's_order": {"agree": 2, "disagree": 0, "too_close_to_tell": 1}, "mean_difference": 0.0967, "mean_absolute_difference_as_percent_of_the_mean_size": 2.1, "mean_absolute_difference_in_changes_between_members_as_percent_of_their_mean_size": 13.5}}}, {"quantity": "shift from the substrate's own line, of a surface atom that the species has changed, in eV", "methods_and_checks": ["Plane-wave PAW DFT in VASP 6.6.1, as the difference of total energies with and without a core hole, corrected on a surface for the hole's periodic images. Each functional takes the same structure, which r²SCAN+rVV10 in our DFT code relaxed, mostly from a learned potential's proposal. Each element's binding energies are tied to one measured line, so the functionals' agreement on their size shows little, and it's their changes between members that test them. The runs have a frozen core, and on our test molecules r²SCAN's 2p shifts of Al, Si, P and S were on average 6 to 7% larger than all-electron PySCF's, by up to 0.6 eV, and some metals' were off by as large a share or more. A small shift whose initial- and final-state parts nearly cancel can be off by a larger one. A member with unlike atoms of an element gives the sort that its note names. Unless the quantity names an element, that atom can be of another element from one member to the next, as the one that binds comes first. Outside metals each face has its own zero, its vacuum level, so a change of binding energy between faces includes that of their potentials, and spectra wouldn't show it as it stands. Members can differ in their site and coverage, and their own records have the known errors."], "members": [{"member": "Mo(110), with half a layer of O in threefold hollows (2×1)", "note": "3d5/2 of surface Mo bonded to O and 10 Mo, and to F of the species; its sort is unchecked against measurements", "r²SCAN": 0.21, "RPBE": 0.17, "PBEsol": 0.18}, {"member": "Ru(0001), with a quarter layer of O in hcp hollows (2×2)", "note": "3d5/2 of surface Ru bonded to 9 Ru, and to F of the species; its sort is unchecked against measurements", "r²SCAN": -0.33, "RPBE": -0.32, "PBEsol": -0.28}, {"member": "Ir(111), with a quarter layer of O in fcc hollows (2×2)", "note": "4f7/2 of surface Ir bonded to 9 Ir, and to F of the species; its own record has a doubt; its sort is unchecked against measurements", "r²SCAN": -0.3, "RPBE": -0.3, "PBEsol": -0.28}], "agreement": {"margin": 0.1, "all methods": {"on_each_member's_sign": {"agree": 3, "disagree": 0}, "on_each_pair's_order": {"agree": 2, "disagree": 0, "too_close_to_tell": 1}}, "RPBE against r²SCAN": {"on_each_member's_sign": {"agree": 3, "disagree": 0}, "on_each_pair's_order": {"agree": 2, "disagree": 0, "too_close_to_tell": 1}, "mean_difference": -0.01, "mean_absolute_difference_as_percent_of_the_mean_size": 6.0, "mean_absolute_difference_in_changes_between_members_as_percent_of_their_mean_size": 9.3}, "PBEsol against r²SCAN": {"on_each_member's_sign": {"agree": 3, "disagree": 0}, "on_each_pair's_order": {"agree": 2, "disagree": 0, "too_close_to_tell": 1}, "mean_difference": 0.0133, "mean_absolute_difference_as_percent_of_the_mean_size": 11.9, "mean_absolute_difference_in_changes_between_members_as_percent_of_their_mean_size": 14.8}}}]}